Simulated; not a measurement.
{"fragment": "CO2", "formula": "CO2", "covered_by": "O*, 8 in the cell, or 7.5 a nm²", "face": "Rh(211)", "about": "Part of a network of reactions for the thermal atomic layer deposition of Rh on itself. The slab was cut from the crystal at rev-vdW-DF2's lattice (a = 3.811 Å), and is 8.4 Å thick, with its lowest 50% of atoms held. It has (111) terraces three atoms wide, between (100) steps. In rev-vdW-DF2's tests of this slab with Cl, CO and an adatom, a finer k-mesh than the energies' moved an energy of adsorption by up to 0.02 eV (1.3%), a wider cell (where the site was the same) by 0.006 eV (0.4%), and more held layers by 0.03 eV (1.7%), where the percentages are of those energies' mean size. The clean slab has no moment in rev-vdW-DF2, but r²SCAN+rVV10 has a magnetic state that is 2 meV an atom lower, which isn't used.", "method": "Plane-wave PAW DFT in our DFT code. rev-vdW-DF2 made the structures and vibrations, from starts that learned potentials proposed, and r²SCAN+rVV10, optB88-vdW and RPBE are single points on those structures. optB88-vdW is close kin to rev-vdW-DF2, so their agreement shows little. RPBE has no dispersion, so it binds large fragments too weakly, to the slab and to each other. A star marks what is adsorbed. Energies are electronic, with no zero-point energy unless they say so. PET-MAD ran with D3 dispersion. The slab is Rh72, with its lowest 36 atoms held, in a cell of 1.07 nm² by 25 Å, with a dipole correction. Its k-mesh is 2×2 shifted for structures and 3×3 for energies, which are extrapolated from a Gaussian smearing of 0.2 eV. Each energy had a search for lower electronic states. rev-vdW-DF2's also tested for a magnet, and the other methods have spin only where it found one. In a bond or a structure the slab's atoms are marked (s) and the layer's (l), and z is from the slab's highest atom under the layer alone. Atoms count as bonded within 1.22 times the sum of their covalent radii plus 0.1 Å, and hollows of different stacking aren't told apart. Wavenumbers are with the slab held still, so by the reduced mass the stretch of a bond to one of its atoms is too low, by up to about half where that atom is much the lighter. The layer is held still too, so the stretch of a heavy atom's bond to one of its light atoms can be several times too low. The layer's copies are spectators, and whatever the equation names is added to them. Every structure has that same count, which stay whole on the slab but are arranged anew, and its energy is taken against the layer alone, as its own search arranged it, which needn't be the lowest way. What is added can squeeze the spectators into the rest of a small cell, which can cost more than on a wide face at this coverage. Only a metal atom that is added, bare or in a complex, may bond to spectators, and not if one of its ligands is their like. Any other bond to one counts as another species, and so as another step. Whether such a layer would form, or last at a process's temperature, isn't tested here.", "the_layer_alone_in_rev-vdW-DF2": {"copies_by_their_bonds": {"O to 3 Rh": 8}}, "known_errors": ["Against 9 binding energies of H, O and small molecules on Ru, Rh and Ir, derived from measurements, the mean absolute error was 0.33 eV (29% of the mean size) in rev-vdW-DF2, 0.49 (43%) in r²SCAN+rVV10, 0.33 (29%) in optB88-vdW and 0.29 (25%) in RPBE. In rev-vdW-DF2, all of them were too strong. RPBE's error is mostly that of NH₃ and two alkanes, which it binds too weakly or not at all. In rev-vdW-DF2, 7 differences between them of over 0.2 eV (0.61 on average) were 25% off, and 100% had the right sign. So rev-vdW-DF2 missed our pass mark (0.2 eV and 25%, with differences under 50% off and 85% right in sign). Trends between faces are barely tested. No measured case had a halogen, a precursor or a large ligand, or was on Mo or a compound.", "That check is of clean faces. Among spectators only two values were checked, water's binding among O on Ru and CO's barrier to burning among O on Rh (with 0.44 of a layer, against the measured 0.5), and the mean absolute error was 0.18 eV (20% of the mean size) in rev-vdW-DF2, 0.33 (37%) in r²SCAN+rVV10, 0.18 (21%) in optB88-vdW and 0.27 (30%) in RPBE. These are too few for a pass.", "A lower arrangement may exist. A fragment that is no step's reactant has seldom had such a start.", "Of 161 random states and tops on covered faces, a search twice as long from another seed found one lower by over 0.1 eV for 29 (18%), by 1.12 eV at most, and only a higher one for 25. It found one for 1 of the 2 that had none.", "In 14 random cases with no spin in the narrower cells, VASP's r²SCAN+rVV10 gave the saddles' heights over their two ends within 0.008 eV of this program's on average (1.0% of their mean size), and 0.04 eV at worst."], "search": "The learned potential PET-MAD relaxed 68 starts, and then 32 changes to the lowest. Another learned potential relaxed the lowest again. DFT relaxed 5 of the proposed structures.", "reaction": "CO2(g) → CO2*", "its_energy_eV": {"covered": {"rev-vdW-DF2": -0.29, "r²SCAN+rVV10": -0.41, "optB88-vdW": -0.32, "RPBE": 0.06, "range": "0.47 eV, 174% of their mean size (0.12 eV without RPBE)", "signs": "differ, but only by RPBE's"}, "clean": {"rev-vdW-DF2": -0.69, "r²SCAN+rVV10": -1.05, "optB88-vdW": -0.61, "RPBE": 0.37}}, "rise_from_the_clean_face_eV": {"rev-vdW-DF2": 0.4, "r²SCAN+rVV10": 0.64, "optB88-vdW": 0.29, "RPBE": -0.31, "range": "0.95 eV, 232% of their mean size (0.35 eV without RPBE)", "signs": "differ, but only by RPBE's"}, "in_rev-vdW-DF2": {"bonded": "no bond to the slab", "bonded_on_the_clean_face": "O to 1 Rh; C to 3 Rh; O to 2 Rh", "bonds_to_the_slab_Å": "none, and the nearest contact is 2.94 Å", "own_bonds_Å": {"O1–C2": 1.17, "C2–O3": 1.17}, "bader_charge_e": -0.01, "bader_charges_e": {"O1": -1.08, "C2": 2.18, "O3": -1.12}, "work_function_eV": {"the_layer_alone": 5.71, "with_it": 5.66}, "wavenumbers_cm-1": "15 24 43 66 95 618 630 1314 2330", "to_the_nearest_spectators_Å": ["C2–O(l) 2.81", "O1–O(l) 3.28", "O3–O(l) 3.60"], "structure_Å": "O1 0.00 0.00 2.96; C2 -0.64 -0.91 2.63; O3 -1.30 -1.84 2.32; O(l) 0.51 -0.80 0.06; O(l) -0.80 2.13 0.59; O(l) -1.41 -5.09 0.80"}, "notes": ["CO2* is bound differently on the clean face (O to 1 Rh; C to 3 Rh; O to 2 Rh), so the two faces' values are of unlike states."], "run_times": ["a search for a fragment's layers with the learned potential PET-MAD (97 atoms): 5,657 s on 16 vCPUs (AMD EPYC).", "anneals by molecular dynamics, and relaxations with a learned potential, and not DFT (80 atoms): 47 s on one shared H100.", "relaxations with a learned potential, and not DFT, 2 runs (80 to 83 atoms): 1 to 2 s each on one shared H100.", "rev-vdW-DF2 relaxation of a slab in our DFT code, 10 runs (80 to 83 atoms): 80 to 478 s each on 16 vCPUs (AMD EPYC, Intel Xeon).", "rev-vdW-DF2 single point on a slab in our DFT code, with a search for lower electronic states, 3 runs (80 to 83 atoms): 40 to 693 s each on 16 vCPUs (AMD EPYC, Intel Xeon).", "a search for a fragment's poses with the learned potential PET-MAD (75 atoms): 389 s on 16 vCPUs (AMD EPYC).", "a search for a fragment's poses among spectators with the learned potential PET-MAD (83 atoms): 484 s on 16 vCPUs (Intel Xeon).", "r²SCAN+rVV10 single point on a slab in our DFT code, with a search for lower electronic states, 2 runs (80 to 83 atoms): 245 to 386 s each on 16 vCPUs (AMD EPYC, Intel Xeon).", "optB88-vdW single point on a slab in our DFT code, with a search for lower electronic states, 2 runs (80 to 83 atoms): 54 to 72 s each on 16 vCPUs (AMD EPYC).", "RPBE single point on a slab in our DFT code, with a search for lower electronic states, 2 runs (80 to 83 atoms): 43 to 46 s each on 16 vCPUs (AMD EPYC).", "rev-vdW-DF2 force constants of an adsorbate by finite differences in our DFT code (83 atoms): 373 s on 16 vCPUs (AMD EPYC)."]}